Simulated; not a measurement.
{"formula": "KPt2Pb2", "space_group": "C2/m", "property": "orbital make-up of the electronic states", "method": {"name": "r²SCAN, with Löwdin's projections of the states", "program": "our DFT code", "known_error": "In our tests on 61 crystals, our DFT code and VASP agreed within 0.05 eV on a centre and 1 point on a share nine times in ten, but another choice of orbitals often changes a share by 10 to 60% of itself, and typically moves a centre by 0.1 eV, or by 0.3 for an early metal's d and 0.7 for a metal's p."}, "notes": ["Our DFT code projects the states on free atoms' orbitals, made orthogonal by Löwdin's method, and our own script averages over energy, so counts and shares are approximate.", "A shell's centre is the mean energy of the middle 80% of its filled states, over all its element's atoms, and its marks are the means around their 10% and 90% points. Its count includes its share of the bonds, so a formally empty shell has one too.", "Energies are from the Fermi level, and states are counted down to −12 eV, or −17 for K 3p, Pb 6s and Pb 6p. A shell may have gaps between its marks, so its centre is a mean and needn't be a level. Weight in a distant band can pull a mark far out, and the centre too.", "Densities of states are of both spins, and are converged to about 5%, except beside narrow peaks and in dips. Those at the Fermi level are averaged over about 0.1 eV, so beside a steep edge they take in its tail.", "The empty d shell of K isn't projected on, though those of Ca, Sr and Ba are. So the other atoms' figures take in part of that weight, and can read up to about a fifth higher than they would beside one of those three.", "The rest of the states lies in shells that aren't named, such as most elements' outer s, or in no orbital, as between the atoms. Most metals' empty p shells aren't projected on, so their neighbours' counts and shares take in part of that weight.", "These states are calculated without spin–orbit coupling, which would split Pb 6p and Pt 5d."], "values": {"filled_shells": {"K 3p": {"electrons_per_atom": 6.0, "centre_eV": -14.71, "lower_mark_eV": -14.8, "upper_mark_eV": -14.6}, "Pt 5d": {"electrons_per_atom": 9.1, "centre_eV": -2.83, "lower_mark_eV": -4.4, "upper_mark_eV": -1.4}, "Pb 6s": {"electrons_per_atom": 1.7, "centre_eV": -8.59, "lower_mark_eV": -10.1, "upper_mark_eV": -2.7}, "Pb 6p": {"electrons_per_atom": 2.4, "centre_eV": -2.87, "lower_mark_eV": -5.8, "upper_mark_eV": -0.5}}, "states_at_the_fermi_level_per_eV_per_atom": 0.51, "mean_states_per_eV_per_atom_in_ranges_from_the_fermi_level": {"−1.5 to 0 eV": 0.51, "−0.3 to 0 eV": 0.46, "0 to 0.3 eV": 0.49, "0 to 1.5 eV": 0.42}, "shares_at_the_fermi_level_percent": {"Pb 6p": 52, "Pt 5d": 30, "Pb 6s": 6, "the rest": 12}, "states_at_the_fermi_level_per_eV_per_atom_of_its_element": {"Pt 5d": 0.38, "Pb 6s": 0.073, "Pb 6p": 0.66}}, "structure": {"cell": {"a": 11.938, "b": 4.535, "c": 5.213, "beta": 107.08}, "sites": [["K", "2a", 0, 0, 0], ["Pt", "4i", 0.2505, 0, 0.848], ["Pb", "4i", 0.3507, 0, 0.4221]], "relaxed_in": "r²SCAN", "starting_structure": "a calculated one from the Open Quantum Materials Database"}, "ground_state": {"method": "r²SCAN", "program": "our DFT code", "energy_above_hull_meV_per_atom": 15, "magnetic_order": "none"}, "notes_on_the_results": {"notes": ["Within 1.5 eV of the Fermi level the density of states, per eV and atom and averaged over about 0.1 eV, is highest (1.08) at the lower end of that range. Within 1.5 eV of the Fermi level it is lowest (0.36) at −1.30 eV."]}, "run_times": {"this_property": ["Our DFT code, r²SCAN single point with density of states (5 atoms, 567 k-points, 3,328-point k-mesh for the density of states): 14 s on 16 vCPUs (AMD EPYC)."]}}